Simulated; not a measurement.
{"formula": "Tl2S", "space_group": "P-3m1", "property": "relaxed structure and ground state", "method": {"name": "BLYP", "program": "dft", "in_general": "The crystal is relaxed with density functional theory in a plane-wave PAW code, using BLYP, a GGA functional, with spin. DFT starts from a learned potential's guess (PET-MAD or PET-OMat) where that lies near the starting structure, and from the starting structure too where the guess goes far. A few collinear magnetic orders are tried wherever a moment survives, and the relaxation keeps the starting symmetry unless such an order lowers it. All this is at 0 K, for perfectly ordered crystals, without zero-point energy, spin–orbit coupling, a Hubbard U or long-range dispersion forces.", "caveats": ["Spin–orbit coupling, which is left out, may narrow this gap. In our tests on 202 insulators with thallium, pooled over methods from PBE and r²SCAN to hybrids and G₀W₀, it took 0.15 eV off the gap in the median, and up to 1.0."]}, "caution": "Some of these results are doubtful; see the notes after them.", "values": {"volume_Å3_per_atom": 71.43, "density_g_per_cm3": 3.42, "formation_energy_eV_per_atom": -0.464, "band_gap_eV": 1.42, "least_direct_gap_eV": 1.54, "magnetic_order": "none"}, "structure": {"cell": {"a": 4.389, "c": 12.846}, "sites": [["Tl", "2d", "1/3", "2/3", 0.1305], ["S", "1a", 0, 0, 0]], "relaxed_in": "BLYP", "starting_structure": "a measured one from the Crystallography Open Database", "before_relaxation": {"space_group": "R3", "cell": {"a": 12.15, "c": 18.19}, "sites": [["Tl", "9b", 0.0773, 0.8743, 0], ["Tl", "9b", 0.0935, 0.562, 0.9812], ["Tl", "9b", 0.0948, 0.5679, 0.3122], ["Tl", "9b", 0.1986, 0.426, 0.8494], ["Tl", "9b", 0.2045, 0.0791, 0.8298], ["Tl", "9b", 0.2066, 0.0821, 0.496], ["S", "3a", 0, 0, 0.1146], ["S", "3a", 0, 0, 0.3859], ["S", "3a", 0, 0, 0.7187], ["S", "9b", 0.0025, 0.663, 0.105], ["S", "9b", 0.0099, 0.3425, 0.7248]]}}, "measured": ["The calculation began from the structure of COD 9012277 (Giester et al., Journal of Solid State Chemistry, 2002, doi:10.1006/jssc.2002.9711)."], "notes_on_the_results": {"notes": ["Relaxed Tl₂S: space group P-3m1, 3 atoms in the primitive cell, 71.43 Å³ per atom, 3.42 g/cm³", "The crystal began in space group R3 with 27 atoms in the primitive cell, and ended within 0.03 Å of this higher symmetry.", "Neighbours: Tl has 3 S at 3.04 Å [TlS₃ trigonal pyramid]. S has 6 Tl at 3.04 Å [STl₆ octahedron].", "The strongest bonds, judged by their lengths, form layers.", "DFT ends in this structure both from the starting structure and from a learned potential's guess.", "Formation energy: −0.464 eV per atom, from hcp Tl (space group P6_3/mmc) and orthorhombic S₈ (space group Fddd).", "Magnetism: no moments survive from a start with parallel spins.", "Band gap (BLYP): 1.42 eV, indirect, from Γ to M. The least direct gap is 1.54 eV, at Γ. Spin–orbit coupling, which is left out, may narrow this gap. In our tests on 202 insulators with thallium, pooled over methods from PBE and r²SCAN to hybrids and G₀W₀, it took 0.15 eV off the gap in the median, and up to 1.0."], "on_the_method": {"caveats": ["Its layers, chains or molecules are all but unbound in this functional, so its volume probably depends on where the relaxation stopped."]}}, "run_times": {"this_calculation": ["The learned potential PET-MAD, first guess at the structure, which DFT may not use (27 atoms): 13 s on 4 vCPUs (AMD EPYC).", "BLYP single point, 2 runs (27 atoms, 3×3×3 k-mesh, spin-polarised): 13 to 16 s each on 16 vCPUs (AMD EPYC).", "BLYP single point, 2 runs (3 atoms): 4 s (54 k-points, spin-polarised, cell with vacuum) and 4 s (225 k-points) on 4 vCPUs (AMD EPYC).", "BLYP relaxation, unconverged (27 atoms, 3×3×3 k-mesh, 30 steps): 2.1 min on 16 vCPUs (AMD EPYC).", "BLYP relaxation, 6 runs (27 atoms): from 6 s (16 k-points, cell with vacuum, 2 steps) to 4.1 min (3×3×3 k-mesh, 27 steps) on 16 vCPUs, summing to 5.2 min.", "BLYP relaxation, 2 runs (3 atoms): 5 s (225 k-points, 2 steps) and 10 s (54 k-points, cell with vacuum, 13 steps) on 4 vCPUs (AMD EPYC).", "BLYP single point with band energies, 2 runs (3 atoms, 54 k-points, cell with vacuum): 4 s (bands at 11 k-points) and 5 s (bands at 58 k-points) on 4 vCPUs (AMD EPYC).", "Together these used 2.1 vCPU-hours."]}}